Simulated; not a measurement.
{"formula": "VPt3", "space_group": "I4/mmm", "property": "relaxed structure and ground state", "method": {"name": "vdW-DF2", "program": "VASP 6.6.1", "in_general": "The crystal is relaxed with density functional theory in VASP, a plane-wave PAW code, using vdW-DF2, a nonlocal van der Waals functional, with spin. DFT starts from a learned potential's guess (PET-MAD or PET-OMat) where that lies near the starting structure, and from the starting structure too where the guess goes far. A few collinear magnetic orders are tried wherever a moment survives, and the relaxation keeps the starting symmetry unless such an order lowers it. All this is at 0 K, for perfectly ordered crystals, without zero-point energy, spin–orbit coupling or a Hubbard U. VASP gives the energies, forces and stresses, and our own optimiser moves the atoms and the cell, with the stress corrected for the finite cutoff.", "caveats": ["This functional's exchange is a GGA's, which makes a magnetic insulator's gap far too narrow, or closes it. In our test rev-vdW-DF2 gave NiCl₂ 1.0 eV, where HSE06 gave 4.2."]}, "notes": ["This functional's exchange is a GGA's, which makes a magnetic insulator's gap far too narrow, or closes it. In our test rev-vdW-DF2 gave NiCl₂ 1.0 eV, where HSE06 gave 4.2."], "structure": {"cell": {"a": 4.004, "c": 8.204}, "sites": [["V", "2a", 0, 0, 0], ["Pt", "2b", 0, 0, 0.5], ["Pt", "4d", 0, 0.5, 0.25]], "relaxed_in": "vdW-DF2", "starting_structure": "a measured one from the Crystallography Open Database", "before_relaxation": {"space_group": "I4/mmm", "cell": {"a": 3.861, "c": 7.824}, "sites": [["V", "2a", 0, 0, 0], ["Pt", "2b", 0, 0, 0.5], ["Pt", "4d", 0, 0.5, 0.25]]}}, "values": {"volume_Å3_per_atom": 16.44, "density_g_per_cm3": 16.06, "formation_energy_eV_per_atom": -0.405, "band_gap_eV": 0.0, "magnetic_order": "antiferromagnetic", "net_spin_moment_μB_per_formula_unit": 0.0, "largest_atomic_spin_moment_μB": 1.16}, "measured": ["Measured at an unlisted temperature: a = 3.861 Å and c = 7.824 Å (Dwight et al., Acta Crystallographica 14, 75, 1961; COD 2311011). The relaxed volume is 12.8% larger."], "notes_on_the_results": {"notes": ["Relaxed VPt₃: space group I4/mmm, 4 atoms in the primitive cell, 16.44 Å³ per atom, 16.06 g/cm³", "Neighbours: V has 12 Pt (4 at 2.83 and 8 at 2.87 Å) [cuboctahedron]. Pt1 has 4 V at 2.83 Å and 8 Pt at 2.87 Å [cuboctahedron]. Pt2 has 8 Pt (4 at 2.83 and 4 at 2.87 Å) and 4 V at 2.87 Å [cuboctahedron].", "Formation energy: −0.405 eV per atom, from bcc V (space group Im-3m) and fcc Pt (space group Fm-3m).", "Magnetism: antiferromagnetic, with no net moment. Spins are opposed in all of the V–V pairs at 4.00 Å and in half at 4.98 Å. The spins form alternating (110) layers, 2.8 Å apart. The moments within atomic spheres, whose radii are about 0.4 of each atom's shortest bond and so grow with it, are V ±1.16, Pt1 ±0.07 μB.", "This is the lowest state found from five collinear starts. On the structure relaxed from parallel spins, rougher runs with fewer k-points give the states these energies in meV per V, by the share of V–V pairs that are opposed: this order (all at 4.01 Å and half at 4.98 Å), −9.0; parallel, 0; none at 4.01 Å and all at 4.98 Å, +9.6; half at 4.01 Å and half at 4.98 Å (0.6 μB on V), +41. With each relaxed and with the full k-points, this state lies 14.3 meV per V below parallel spins. The list leaves out the state without moments, which lies at +45.", "Band gap (vdW-DF2): none, so it is a metal. The density of states at the Fermi level, averaged over about 0.1 eV, is 0.88 per eV per atom."]}, "run_times": {"this_calculation": ["The learned potential PET-OMat, first guess at the structure, which DFT may not use (4 atoms): 9 s on 4 vCPUs (Intel Xeon).", "VASP, vdW-DF2 single point, 11 runs: from 31 s (4 atoms, 75 k-points, spin-polarised, light settings) to 15 min (8 atoms, 1,000 k-points, spin-polarised) on 16 vCPUs, summing to 32 min.", "The learned potential PET-OMat, finite-difference Hessian to precondition DFT's relaxation, 4 runs: from 8 s to 8 s (both of those: 4 atoms) on 4 vCPUs (Intel Xeon), summing to 32 s.", "VASP, vdW-DF2 relaxation, 4 runs (spin-polarised): from 2.7 min (4 atoms, 288 k-points, 3 steps) to 29 min (8 atoms, 1,000 k-points, 3 steps) on 16 vCPUs, summing to 51 min.", "VASP, vdW-DF2 single point with band energies (8 atoms, 1,000 k-points, bands at 172 k-points, spin-polarised): 10 min on 16 vCPUs (AMD EPYC).", "Together these used 25 vCPU-hours."]}}